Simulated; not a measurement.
{"formula": "Gd3Mn2C6", "space_group": "P6_3/m", "property": "Mössbauer parameters", "of": {"nucleus": "155Gd"}, "method": {"name": "r²SCAN", "program": "dft", "known_error": "In our tests its isomer shifts missed 17 measured ones by 0.02 mm/s on average, of a range of 0.7."}, "notes": ["The parameters are for atoms at rest. Velocities are for the γ ray of 86.5 keV. The coupling is eQVzz, for the ground level's tabulated quadrupole moment Q of +1270 mb (Stone, IAEA, INDC(NDS)-0833, 2021).", "The isomer shift is against a source in SmPd₃, from the density at the nucleus by a straight line that is fitted to the measured shifts of 17 sites. Thirteen of those sites are in closely related silicides, and none is in an oxide. In our tests on three metals, Vzz was 0.4 to 1.6 times the measured one.", "Spin–orbit coupling is left out, which can move the gradients at and beside Gd. In our tests it moved some heavy elements' by next to nothing, and Bi's in Bi₂Se₃ by over half.", "The gradients are those of the magnetic state, whose order, uneven filling of the orbitals or slight distortion can give a site a gradient or an asymmetry that the structure's symmetry forbids.", "The remaining notes are on the crystal's structure and ground state.", "r²SCAN can give a metal moments that are too large, or that the real one lacks, and can choose the wrong order."], "values": {"sites": {"Gd": {"isomer_shift_mm_per_s": 0.53, "quadrupole_coupling_mm_per_s": 1.28, "Vzz_1e21_V_per_m2": 2.91, "asymmetry": 0.35, "Vzz_axis": "at right angles to c"}}}, "structure": {"cell": {"a": 8.151, "c": 5.05}, "sites": [["Gd", "6h", 0.3828, 0.0681, 0.25], ["Mn", "2b", 0, 0, 0], ["Mn", "2c", "1/3", "2/3", 0.25], ["C", "6h", 0.0376, 0.8091, 0.25], ["C", "6h", 0.1374, 0.7171, 0.25]], "relaxed_in": "r²SCAN", "starting_structure": "a calculated one from the Materials Project"}, "ground_state": {"method": "r²SCAN", "program": "dft", "energy_above_hull_meV_per_atom": 9, "magnetic_order": "ferrimagnetic"}, "notes_on_the_results": {"notes": ["No hyperfine field is given, since in our tests at Eu and Gd its contact part was 3 to 8 times the whole measured field."]}, "run_times": {"this_property": ["r²SCAN single point with electric field gradients, 2 runs (22 atoms, spin-polarised): 64 s (360 k-points) and 90 s (832 k-points) on 16 vCPUs (AMD EPYC)."]}}